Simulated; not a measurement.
{"formula": "Pd3AuZn6", "space_group": "P2_1/m", "property": "electric field gradients and quadrupole couplings", "method": {"name": "r²SCAN", "program": "our DFT code", "known_error": "These runs use's own PAW data, which differ from the ground state's."}, "notes": ["The gradients are for atoms at rest. Vzz is the tensor's principal value of largest size. A coupling is the size of eQVzz/h, for the isotope's tabulated quadrupole moment Q (Stone, IAEA, INDC(NDS)-0833, 2021). A site's number counts its element's sites in the structure's order.", "Spin–orbit coupling is left out, which can move the gradients at and beside Au. In our tests it moved some heavy elements' by next to nothing, and Bi's in Bi₂Se₃ by over half."], "caution": "Some of these results are doubtful; see the notes after them.", "values": {"sites": {"Pd1": {"Vzz_1e21_V_per_m2": -1.56, "asymmetry": 0.49, "isotope": "105Pd", "quadrupole_coupling_size_MHz": 24.9, "highest_NQR_line_MHz": 7.17}, "Pd2": {"Vzz_1e21_V_per_m2": -1.84, "asymmetry": 0.26, "isotope": "105Pd", "quadrupole_coupling_size_MHz": 29.3, "highest_NQR_line_MHz": 8.69}, "Pd3": {"Vzz_1e21_V_per_m2": 1.63, "asymmetry": 0.15, "isotope": "105Pd", "quadrupole_coupling_size_MHz": 26.0, "highest_NQR_line_MHz": 7.78}, "Au": {"Vzz_1e21_V_per_m2": -5.85, "asymmetry": 0.07, "Vzz_axis": "towards a neighbouring Pd", "isotope": "197Au", "quadrupole_coupling_size_MHz": 77.4, "highest_NQR_line_MHz": 38.7}, "Zn1": {"Vzz_1e21_V_per_m2": 2.19, "asymmetry": 0.18, "isotope": "67Zn", "quadrupole_coupling_size_MHz": 6.46, "highest_NQR_line_MHz": 1.93}, "Zn2": {"Vzz_1e21_V_per_m2": 2.13, "asymmetry": 0.18, "isotope": "67Zn", "quadrupole_coupling_size_MHz": 6.27, "highest_NQR_line_MHz": 1.87}, "Zn3": {"Vzz_1e21_V_per_m2": 1.12, "asymmetry": 0.65, "isotope": "67Zn", "quadrupole_coupling_size_MHz": 3.3, "highest_NQR_line_MHz": 0.926}, "Zn4": {"Vzz_1e21_V_per_m2": -3.89, "asymmetry": 0.93, "isotope": "67Zn", "quadrupole_coupling_size_MHz": 11.5, "highest_NQR_line_MHz": 3.07}, "Zn5": {"Vzz_1e21_V_per_m2": -1.45, "asymmetry": 0.47, "isotope": "67Zn", "quadrupole_coupling_size_MHz": 4.28, "highest_NQR_line_MHz": 1.23}, "Zn6": {"Vzz_1e21_V_per_m2": 2.13, "asymmetry": 0.27, "isotope": "67Zn", "quadrupole_coupling_size_MHz": 6.28, "highest_NQR_line_MHz": 1.86}}}, "structure": {"cell": {"a": 7.255, "b": 4.442, "c": 9.56, "beta": 111.41}, "sites": [["Pd", "2e", 0.0802, 0.25, 0.2156], ["Pd", "2e", 0.2988, 0.25, 0.0188], ["Pd", "2e", 0.6705, 0.25, 0.6287], ["Au", "2e", 0.8767, 0.25, 0.4231], ["Zn", "2e", 0.0766, 0.25, 0.7274], ["Zn", "2e", 0.2859, 0.25, 0.5134], ["Zn", "2e", 0.4799, 0.25, 0.32], ["Zn", "2e", 0.4984, 0.25, 0.8313], ["Zn", "2e", 0.6922, 0.25, 0.128], ["Zn", "2e", 0.8916, 0.25, 0.9255]], "relaxed_in": "r²SCAN", "starting_structure": "a calculated one from the Alexandria database"}, "ground_state": {"method": "r²SCAN", "program": "our DFT code", "energy_above_hull_meV_per_atom": 27, "magnetic_order": "none"}, "notes_on_the_results": {"notes": ["At Au, a coarser mesh of k-points changes the gradient by 10%.", "By Löwdin's projections in our DFT code, Au's d orbitals hold 9.77 electrons, and dxy + dx²−y² − (dxz + dyz)/2 − dz² is 0.00, with z along the axis of Vzz. These counts move charge from anions to cations, so they compare only between sites with like neighbours, and to about 0.03 electron. A positive imbalance makes Vzz more positive, but uneven p orbitals, which aren't counted, often outweigh it.", "The gradient at Pd1, Pd2 and Pd3 is what is left of large parts that cancel. In our repeats of gradients over 0.3 × 10²¹ V/m² that passed our other checks, our DFT code's and VASP's sizes differed by over a quarter at 3 of 36 sites of Pd.", "The gradient at Au is less sure than the known error says. Those of linear gold(I) were 11 to 38% too small, and those of square-planar gold(III) up to 1.9 mm/s off, most of all where the measured one is near zero.", "At Pd1, Pd2, Pd3, Zn1, Zn2, Zn3, Zn4, Zn5 and Zn6, a coarser mesh of k-points may change the gradient by up to a quarter, or by 0.04 × 10²¹ V/m² where it is small.", "Where the asymmetry is near 1, Vzz's sign and axis say little."]}, "run_times": {"this_property": ["Our DFT code, r²SCAN single point with electric field gradients (20 atoms, 672 k-points): 50 s on 16 vCPUs (Intel Xeon).", "Our DFT code, r²SCAN single point with electric field gradients on a coarser k-mesh as a check (20 atoms, 320 k-points): 83 s on 4 vCPUs (Intel Xeon).", "Our DFT code, r²SCAN single point (20 atoms, 320 k-points): 90 s on 16 vCPUs (Intel Xeon).", "Together these used 43 vCPU-minutes."]}}